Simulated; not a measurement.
{"formula": "MoSeS", "space_group": "P-3m1", "property": "point defect", "of": {"defect": "S vacancy"}, "method": {"name": "r²SCAN+rVV10 supercell at one k-point, searched from several starting structures in PBEsol, corrected for its size, and set against HSE06's band edges", "program": "VASP 6.6.1, with our DFT code for the band edges and the permittivity, and pydefect 0.10.1 for the correction", "known_error": "Seven anion vacancies' levels were 0.6 eV from measured ones on average; formation energies were 0.5 eV off for Schottky and Frenkel pairs, nearly all in halides, and a like calculation of neutral oxygen vacancies was 0.8 eV off."}, "notes": ["Charges from +2 to −2 were calculated, in a supercell of 54 atoms whose images lie 9.7 Å apart. There, at one mean-value k-point, away from Γ, VASP relaxed nine defect structures with PBEsol, and then, with r²SCAN+rVV10, the best at each charge that the defect held. A relaxation stops, often at its first step in the second functional, once it is predicted to gain under 4 meV more in the first or 8 meV in the second, and that gain is counted. One that runs out of steps may have up to 50 meV left. The size correction (after Kumagai and Oba) uses a static permittivity of 6.3 to 15.8 by axis."], "caution": "Some of these results are doubtful; see the notes after them.", "values": {"host_band_gap_eV": 1.26, "stable_charges": [0, -1], "transition_levels": [{"charges": "0/-1", "above_valence_band_eV": 0.95, "below_conduction_band_eV": 0.32}], "formation_energy_with_fermi_level_at_valence_band_top_eV": {"0": 1.87, "-1": 2.82}, "formation_energy_with_fermi_level_in_mid_gap_eV": 1.87, "growth_for_these_energies": {"favours_the_defect": "most", "chemical_potentials_from_elements_at_0_K_eV": {"S": -1.49}, "in_equilibrium_with": ["the phases into which the crystal would decompose, in its place", "elemental Mo", "solid MoS₂ from the Materials Project"]}, "opposite_growth": {"chemical_potentials_from_elements_at_0_K_eV": {"S": -0.35}, "in_equilibrium_with": ["the phases into which the crystal would decompose, in its place", "elemental Se", "solid MoS₂ from the Materials Project", "solid Mo₃Se₄S₂ from our own calculations"], "adds_to_formation_energy_eV": 1.13}, "unpaired_electrons": {"0": 0, "-1": 1}, "capture_of_a_carrier": {"charge_before": -1, "captures": "hole", "zero_phonon_line_eV": 0.95, "relaxation_energy_eV": 0.07, "mean_phonon_energy_meV": null, "huang_rhys_factor": null, "classical_barrier_to_nonradiative_capture_eV": null, "emission_peak_if_radiative_eV": 0.88, "emission_width_at_300_K_eV": 0.14}}, "structure": {"cell": {"a": 3.238, "c": 12.775}, "sites": [["Mo", "2d", "1/3", "2/3", 0.2401], ["Se", "2d", "1/3", "2/3", 0.6276], ["S", "2d", "1/3", "2/3", 0.8791]], "relaxed_in": "r²SCAN+rVV10", "starting_structure": "a calculated one from the Open Quantum Materials Database"}, "ground_state": {"method": "r²SCAN+rVV10", "program": "our DFT code", "energy_above_hull_meV_per_atom": 10, "magnetic_order": "none"}, "notes_on_the_results": {"notes": ["Aligned by the mean electrostatic potential, HSE06's valence-band top lies 0.25 eV below r²SCAN+rVV10's, and its conduction-band bottom 0.18 eV above r²SCAN+rVV10's, whose gap is 0.83 eV with the supercell's settings. Unless it is said below, a deep level stays put while those edges move, so its depth changes by that edge's shift.", "At a charge of 0, its 3 nearest Mo (at first 2.41 Å away) move by under 0.05 Å on average. At a charge of −1, with one unpaired electron and 72% of the atoms' spin on two Mo, its 3 nearest Mo (at first 2.41 Å away) move by under 0.05 Å on average.", "These energies put the crystal 10 meV per atom above its competing phases of other formulas, which is within the functional's error, so it is taken as level with them, which narrows the chemical potentials' range or fixes them.", "At a charge of −1 the defect can capture a hole from the valence-band top, which frees 0.95 eV. The atoms then move, by 1.4 amu^½ Å in mass-weighted distance, and give 0.07 eV to phonons, so the emission peaks at 0.88 eV. They relax too little within the cell for the phonons' energy to be told from noise, but by a classical estimate the band is 0.14 eV wide at half its height at 300 K. As it came, that energy is 26 meV, for a Huang–Rhys factor of 2.6, which is only for information. The two states' parabolas cross 2.9 eV up, which is the classical barrier to capture without light. Any error in HSE06's gap passes into these energies. With so little relaxation the barrier can't be told from noise either. In our tests in GaN, this method's emission peaks were 0.15 to 0.9 eV too low.", "These numbers aren't settled, and are only for information. With the Fermi level at the valence-band top, the formation energy came out at 4.28 eV at a charge of −2.", "The remaining notes are on the crystal's structure and ground state.", "At its size, the gap in r²SCAN+rVV10 is typically 20 to 40% too narrow, by our tests, and can be under half the real one."]}, "run_times": {"this_property": ["Our DFT code, r²SCAN single point, 2 runs (6 atoms): 5 s (98 k-points) and 9 s (432 k-points) on 4 vCPUs.", "Our DFT code, r²SCAN single point with band energies, 3 runs (6 atoms, 225 k-points): from 5 s (bands at 21 k-points) to 13 s (bands at 179 k-points) on 4 vCPUs (AMD EPYC), summing to 26 s.", "Our DFT code, HSE06 single point with band energies (6 atoms, 225 k-points, bands at 1 k-point): 59 s on 16 vCPUs (AMD EPYC).", "Our DFT code, HSE06 single point (6 atoms, 225 k-points): 38 s on 16 vCPUs (AMD EPYC).", "Our DFT code, r²SCAN single point with band energies (6 atoms, 225 k-points, bands at 4 k-points): 6 s on 4 vCPUs (AMD EPYC).", "Our DFT code, r²SCAN DFPT Γ-point phonons, permittivity and Born charges with their ground state (6 atoms, 225 k-points, further k-points of its own for the field's response): 25 s on 16 vCPUs (AMD EPYC).", "pydefect, finite-size charge corrections, 10 runs: 2 to 3 s each on 4 vCPUs, summing to 25 s.", "Its runs, timed or not, include those on the perfect crystal, and any on an element, but not those behind its hull of competing phases."]}}